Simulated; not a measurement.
{"formula": "LaRuRhSi2", "space_group": "I-4m2", "property": "orbital make-up of the electronic states", "method": {"name": "r²SCAN, with Löwdin's projections of the states", "program": "our DFT code", "known_error": "In our tests on 61 crystals, our DFT code and VASP agreed within 0.05 eV on a centre and 1 point on a share nine times in ten, but another choice of orbitals often changes a share by 10 to 60% of itself, and typically moves a centre by 0.1 eV, or by 0.3 for an early metal's d and 0.7 for a metal's p."}, "notes": ["Our DFT code projects the states on free atoms' orbitals, made orthogonal by Löwdin's method, and our own script averages over energy, so counts and shares are approximate.", "A shell's centre is the mean energy of the middle 80% of its filled states, over all its element's atoms, and its marks are the means around their 10% and 90% points. Its count includes its share of the bonds, so a formally empty shell has one too.", "Energies are from the Fermi level, and states are counted down to −12 eV, or −17 for La 5d and Si 3p. A shell may have gaps between its marks, so its centre is a mean and needn't be a level. Weight in a distant band can pull a mark far out, and the centre too.", "Densities of states are of both spins, and are converged to about 5%, except beside narrow peaks and in dips. Those at the Fermi level are averaged over about 0.1 eV, so beside a steep edge they take in its tail.", "The rest of the states lies in shells that aren't named, such as most elements' outer s, or in no orbital, as between the atoms. Most metals' empty p shells aren't projected on, so their neighbours' counts and shares take in part of that weight.", "The d shell of La is wide enough to take in part of the neighbours' states, so its weight in the filled states and at the Fermi level can be too high.", "The f shell of La is empty in the free atom, so its count is mixed in from other states, and its weight in the filled states and at the Fermi level depends much on the projection."], "structure": {"cell": {"a": 4.176, "c": 10.173}, "sites": [["La", "2a", 0, 0, 0], ["Ru", "2c", 0, 0.5, 0.25], ["Rh", "2d", 0, 0.5, 0.75], ["Si", "4e", 0, 0, 0.3642]], "relaxed_in": "r²SCAN", "starting_structure": "a calculated one from the Open Quantum Materials Database"}, "values": {"filled_shells": {"La 5d": {"electrons_per_atom": 2.1, "centre_eV": -2.91, "lower_mark_eV": -7.8, "upper_mark_eV": -0.4}, "La 4f": {"electrons_per_atom": 0.2, "centre_eV": -2.21, "lower_mark_eV": -5.4, "upper_mark_eV": -0.3}, "Ru 4d": {"electrons_per_atom": 7.5, "centre_eV": -2.66, "lower_mark_eV": -5.2, "upper_mark_eV": -1.1}, "Rh 4d": {"electrons_per_atom": 8.3, "centre_eV": -3.3, "lower_mark_eV": -5.3, "upper_mark_eV": -1.6}, "Si 3p": {"electrons_per_atom": 2.7, "centre_eV": -3.56, "lower_mark_eV": -6.0, "upper_mark_eV": -1.1}}, "states_at_the_fermi_level_per_eV_per_atom": 0.47, "mean_states_per_eV_per_atom_in_ranges_from_the_fermi_level": {"−1.5 to 0 eV": 0.53, "−0.3 to 0 eV": 0.45, "0 to 0.3 eV": 0.38, "0 to 1.5 eV": 0.57}, "shares_at_the_fermi_level_percent": {"La 5d": 33, "Si 3p": 21, "Ru 4d": 19, "Rh 4d": 11, "La 4f": 3, "the rest": 13}, "states_at_the_fermi_level_per_eV_per_atom_of_its_element": {"La 5d": 0.77, "La 4f": 0.073, "Ru 4d": 0.44, "Rh 4d": 0.27, "Si 3p": 0.24}}, "ground_state": {"method": "r²SCAN", "program": "our DFT code", "energy_above_hull_meV_per_atom": 0, "magnetic_order": "none"}, "notes_on_the_results": {"notes": ["Within 1.5 eV of the Fermi level the density of states, per eV and atom and averaged over about 0.1 eV, is highest (1.06) at the lower end of that range. Within 1.5 eV of the Fermi level it is lowest (0.33) at +0.40 eV."]}, "run_times": {"this_property": ["Our DFT code, r²SCAN single point with density of states (5 atoms, 9×9×9 k-mesh, 17×17×17 k-mesh for the density of states): 72 s on 4 vCPUs (AMD EPYC)."]}}